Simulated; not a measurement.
{"formula": "RhTiTe4", "space_group": "C2/m", "property": "orbital make-up of the electronic states", "method": {"name": "r²SCAN+rVV10, with Löwdin's projections of the states", "program": "our DFT code", "known_error": "In our tests on 61 crystals, our DFT code and VASP agreed within 0.05 eV on a centre and 1 point on a share nine times in ten, but another choice of orbitals often changes a share by 10 to 60% of itself, and typically moves a centre by 0.1 eV, or by 0.3 for an early metal's d and 0.7 for a metal's p."}, "notes": ["Our DFT code projects the states on free atoms' orbitals, made orthogonal by Löwdin's method, and our own script averages over energy, so counts and shares are approximate.", "A shell's centre is the mean energy of the middle 80% of its filled states, over all its element's atoms, and its marks are the means around their 10% and 90% points. Its count includes its share of the bonds, so a formally empty shell has one too.", "Energies are from the Fermi level, and states are counted down to −12 eV, or −17 for Ti 3d, Te 5s and Te 5p. A shell may have gaps between its marks, so its centre is a mean and needn't be a level. Weight in a distant band can pull a mark far out, and the centre too.", "Densities of states are of both spins, and are converged to about 5%, except beside narrow peaks and in dips. Those at the Fermi level are averaged over about 0.1 eV, so beside a steep edge they take in its tail.", "The rest of the states lies in shells that aren't named, such as most elements' outer s, or in no orbital, as between the atoms. Most metals' empty p shells aren't projected on, so their neighbours' counts and shares take in part of that weight.", "These states are calculated without spin–orbit coupling, which would split Te 5p."], "structure": {"cell": {"a": 13.809, "b": 3.773, "c": 6.201, "beta": 98.44}, "sites": [["Rh", "2a", 0, 0, 0], ["Ti", "2d", 0, 0.5, 0.5], ["Te", "4i", 0.1264, 0, 0.3739], ["Te", "4i", 0.379, 0, 0.1095]], "relaxed_in": "r²SCAN+rVV10", "starting_structure": "a calculated one from the Alexandria database"}, "values": {"filled_shells": {"Rh 4d": {"electrons_per_atom": 8.3, "centre_eV": -2.83, "lower_mark_eV": -4.7, "upper_mark_eV": -1.1}, "Ti 3d": {"electrons_per_atom": 2.8, "centre_eV": -2.35, "lower_mark_eV": -5.9, "upper_mark_eV": -0.8}, "Te 5s": {"electrons_per_atom": 1.9, "centre_eV": -11.34, "lower_mark_eV": -12.3, "upper_mark_eV": -7.7}, "Te 5p": {"electrons_per_atom": 4.2, "centre_eV": -2.97, "lower_mark_eV": -5.0, "upper_mark_eV": -0.9}}, "states_at_the_fermi_level_per_eV_per_atom": 0.38, "mean_states_per_eV_per_atom_in_ranges_from_the_fermi_level": {"−1.5 to 0 eV": 0.66, "−0.3 to 0 eV": 0.45, "0 to 0.3 eV": 0.35, "0 to 1.5 eV": 0.8}, "shares_at_the_fermi_level_percent": {"Te 5p": 57, "Ti 3d": 23, "Rh 4d": 16, "Te 5s": 1, "the rest": 3}, "states_at_the_fermi_level_per_eV_per_atom_of_its_element": {"Rh 4d": 0.36, "Ti 3d": 0.53, "Te 5s": 0.006, "Te 5p": 0.33}}, "ground_state": {"method": "r²SCAN+rVV10", "program": "our DFT code", "energy_above_hull_meV_per_atom": 76, "magnetic_order": "none"}, "notes_on_the_results": {"notes": ["Within 1.5 eV of the Fermi level the density of states, per eV and atom and averaged over about 0.1 eV, is highest (1.64) at +1.45 eV. Within 1.5 eV of the Fermi level it is lowest (0.25) at +0.40 eV."]}, "run_times": {"this_property": ["Our DFT code, r²SCAN+rVV10 single point with density of states (6 atoms, 600 k-points, 3,564-point k-mesh for the density of states): 41 s on 16 vCPUs (AMD EPYC)."]}}